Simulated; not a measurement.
{"formula": "HfNb2Mo3", "space_group": "P4/mmm", "property": "orbital make-up of the electronic states", "method": {"name": "r²SCAN, with Löwdin's projections of the states", "program": "our DFT code", "known_error": "In our tests on 61 crystals, our DFT code and VASP agreed within 0.05 eV on a centre and 1 point on a share nine times in ten, but another choice of orbitals often changes a share by 10 to 60% of itself, and typically moves a centre by 0.1 eV, or by 0.3 for an early metal's d and 0.7 for a metal's p."}, "notes": ["Our DFT code projects the states on free atoms' orbitals, made orthogonal by Löwdin's method, and our own script averages over energy, so counts and shares are approximate.", "A shell's centre is the mean energy of the middle 80% of its filled states, over all its element's atoms, and its marks are the means around their 10% and 90% points. Its count includes its share of the bonds, so a formally empty shell has one too.", "Energies are from the Fermi level, and states are counted down to −17 eV. A shell may have gaps between its marks, so its centre is a mean and needn't be a level. Weight in a distant band can pull a mark far out, and the centre too.", "Densities of states are of both spins, and are converged to about 5%, except beside narrow peaks and in dips. Those at the Fermi level are averaged over about 0.1 eV, so beside a steep edge they take in its tail.", "The rest of the states lies in shells that aren't named, such as most elements' outer s, or in no orbital, as between the atoms. Most metals' empty p shells aren't projected on, so their neighbours' counts and shares take in part of that weight.", "These states are calculated without spin–orbit coupling, which would split Hf 5d."], "structure": {"cell": {"a": 3.236, "c": 9.82}, "sites": [["Hf", "1a", 0, 0, 0], ["Nb", "2g", 0, 0, 0.3351], ["Mo", "1d", 0.5, 0.5, 0.5], ["Mo", "2h", 0.5, 0.5, 0.1772]], "relaxed_in": "r²SCAN", "starting_structure": "a calculated one from the Alexandria database"}, "values": {"filled_shells": {"Hf 5d": {"electrons_per_atom": 3.0, "centre_eV": -1.71, "lower_mark_eV": -3.5, "upper_mark_eV": -0.3}, "Nb 4d": {"electrons_per_atom": 4.2, "centre_eV": -2.03, "lower_mark_eV": -3.7, "upper_mark_eV": -0.5}, "Mo 4d": {"electrons_per_atom": 5.3, "centre_eV": -1.81, "lower_mark_eV": -3.5, "upper_mark_eV": -0.4}}, "states_at_the_fermi_level_per_eV_per_atom": 1.0, "mean_states_per_eV_per_atom_in_ranges_from_the_fermi_level": {"−1.5 to 0 eV": 1.35, "−0.3 to 0 eV": 1.29, "0 to 0.3 eV": 0.77, "0 to 1.5 eV": 0.5}, "shares_at_the_fermi_level_percent": {"Mo 4d": 53, "Nb 4d": 20, "Hf 5d": 13, "the rest": 15}, "states_at_the_fermi_level_per_eV_per_atom_of_its_element": {"Hf 5d": 0.77, "Nb 4d": 0.58, "Mo 4d": 1.06}}, "ground_state": {"method": "r²SCAN", "program": "our DFT code", "energy_above_hull_meV_per_atom": 66, "magnetic_order": "none"}, "notes_on_the_results": {"notes": ["Within 1.5 eV of the Fermi level the density of states, per eV and atom and averaged over about 0.1 eV, is highest (1.70) at −0.70 eV. It stays above half of that from −2.23 to +0.08 eV, which reaches beyond those 1.5 eV. Within 1.5 eV of the Fermi level it is lowest (0.24) at +1.30 eV."]}, "run_times": {"this_property": ["Our DFT code, r²SCAN single point with density of states (6 atoms, 484 k-points, 2,800-point k-mesh for the density of states): 48 s on 4 vCPUs (Intel Xeon)."]}}